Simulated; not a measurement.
{"formula": "Mg6Ir2Pd", "space_group": "P-3m1", "property": "optical response and colour of a metal", "method": {"name": "r²SCAN", "program": "dft", "known_error": "In our tests on 21 metals, its reflectance near 633 nm missed the measured one by 4 percentage points in the median, but by 19 to 28 in copper, TiN and AuAl₂, and in an earlier test by 38 in VN."}, "notes": ["The spectrum is that of independent particles, without local fields or spin–orbit coupling. The free electrons' damping isn't calculated, but taken as 0.1 eV. The transitions between bands are smeared by 0.1 eV, and their lifetimes, which would smooth peaks and dips, are left out.", "A reflectance is a flat surface's at normal incidence, and the colour is that of its mirror reflection in daylight. They and ε are means over polarisations. The film is free-standing and has that mean ε, and the sunlight is AM1.5G. The sphere is far smaller than the wavelength, and a value for a range is a mean over photon energy. The dip is the lowest clear local minimum from 390 to 750 nm, and its place is only rough.", "The lowest plasmon is taken as the first energy at which ε₁ rises through zero with an ε₂ under 2, or under 5 if that zero is sharp. The strongest peak of energy loss can lie far higher. Over 8 eV ε₁ often grazes zero, so the plasmon can be many eV wide, and another zero could have counted. Its energy hasn't been tested against measurement."], "values": {"unscreened_plasma_energy_of_free_electrons_eV": 4.8, "least_unscreened_plasma_energy_over_polarisations_eV": 4.2, "polarisation_of_plasmon_and_onset": "across c", "lowest_plasmon_eV": 14.27, "interband_onset_eV": null, "reflectance_percent": {"450 nm": 49, "550 nm": 56, "633 nm": 63, "650 nm": 63}, "permittivity_at_633_nm": {"ε1": -8.5, "ε2": 16}, "dip_in_reflectance": {"wavelength_nm": 470, "reflectance_percent": 47}, "interband_ε2": {"0.5 eV": 46, "0.75 eV": 52, "1 eV": 37, "1.25 eV": 28, "1.5 eV": 23, "2 eV": 15, "3 eV": 11, "5 eV": 4.4}, "plasmonic_quality_−ε1/ε2_at_633_nm": 0.54, "colour_CIELAB": {"L*": 80, "a*": 4, "b*": 8, "C*": 9}, "sunlight_absorbed_by_an_opaque_piece_percent": 37, "daylight_through_a_10_nm_film_percent": 33, "width_of_hyperbolic_range_eV": 0.0, "absorption_of_a_small_sphere_in_water_um2_per_um3": {"400 to 700 nm": 21, "700 to 1350 nm": 5.1}, "mean_interband_ε2_from_800_to_2500_nm": 38}, "structure": {"cell": {"a": 4.518, "c": 8.427}, "sites": [["Mg", "2c", 0, 0, 0.3], ["Mg", "2d", "1/3", "2/3", 0.0928], ["Mg", "2d", "1/3", "2/3", 0.4328], ["Ir", "2d", "1/3", "2/3", 0.7561], ["Pd", "1a", 0, 0, 0]], "relaxed_in": "r²SCAN", "starting_structure": "a calculated one from the Alexandria database"}, "ground_state": {"method": "r²SCAN", "program": "dft", "energy_above_hull_meV_per_atom": 24, "magnetic_order": "none"}, "notes_on_the_results": {"notes": ["The free electrons' plasma energy is 4.80 eV (5.1 across c and 4.2 along c). The plasmon is given for light polarised across c, where the crystal conducts best. With the transitions between bands, the lowest plasmon lies at 14.27 eV, where that polarisation's ε₁ rises through zero and ε₂, with the free electrons' part, is 0.90.", "For light polarised across c, the ε₂ of the transitions between bands is already over 1 at 0.3 eV, the lowest energy that is looked at, so no onset is given. A clear window, in which it stays under 1 just above the plasmon, is looked for only where the plasmon lies under 5 eV.", "The absorption of a small sphere of it in water has no strong, clear peak between 0.5 and 5 eV, but rises to 112 μm² per μm³ by 5 eV. The sphere's plasmon needs ε₁ near −3.5 and a small ε₂."]}, "run_times": {"this_property": ["r²SCAN single point with independent-particle optics (9 atoms, 450 k-points, 117 bands, k·p interpolation between the k-points): 47 s on 4 vCPUs (AMD EPYC)."]}}